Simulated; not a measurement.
{"formula": "InGeF7", "space_group": "P2_1", "property": "Pockels effect", "method": {"name": "r²SCAN perturbation theory for χ⁽²⁾, the Raman tensors, the Born charges and the vibrations at Γ, in a clamped cell at 0 K and at low optical frequency", "program": "The DFT code, with our own scripts for combining those by Veithen, Gonze and Ghosez's formula", "known_error": "In our tests on ten bulk crystals with gaps over 1.5 eV in r²SCAN, a main entry was typically 16% from the measured one and 0.6 to 1.3 times it, but three or four times off against films of AlN and GaN, and other entries were rougher."}, "notes": ["r is in Voigt's notation, with x along a, y along b and z normal to both. Symmetry gives the entries that aren't listed, and all change sign in the inverted crystal.", "Each largest value is over all polarisations of the light and directions of the field. The field's sense, which isn't given, is the one that makes r positive, and its parts' signs follow that.", "A field E changes the refractive index n by −n³rE/2.", "The electrons' and the ions' parts are given for the six largest entries only.", "The remaining notes are on the crystal's structure and ground state.", "The gap of a halide in r²SCAN is typically 25 to 35% too narrow, by our tests."], "values": {"largest_r_pm_per_V": 0.43, "largest_n3r_pm_per_V": 1.51, "largest_n3r_over_the_permittivity_along_the_field_pm_per_V": 0.18, "of_the_largest_r": {"light_polarised": "at θ = 80° from z and φ = 46° from x", "field": "at θ = 81° from z and φ = 175° from x", "electrons_part_pm_per_V": 0.06, "ions_part_pm_per_V": 0.37, "clamped_permittivity_along_the_field": 9.24, "vibrations_that_give_most": [{"frequency_cm-1": 130, "part_pm_per_V": 0.11, "kinetic_energy": "67% on F and 30% on In"}, {"frequency_cm-1": 90, "part_pm_per_V": 0.09, "kinetic_energy": "72% on F, 17% on In and 11% on Ge"}]}, "of_the_largest_n3r_over_the_permittivity": {"light_polarised": "at θ = 78° from z and φ = 46° from x", "field": "at θ = 73° from z and φ = −7° from x", "refractive_index": 1.518, "r_pm_per_V": 0.39, "electrons_part_pm_per_V": 0.08, "ions_part_pm_per_V": 0.31, "clamped_permittivity_along_the_field": 7.56, "vibrations_that_give_most": [{"frequency_cm-1": 130, "part_pm_per_V": 0.08, "kinetic_energy": "67% on F and 30% on In"}]}, "r_pm_per_V": {"r61": -0.41, "r32": 0.23, "r41": -0.11, "r12": 0.09, "r63": 0.08, "r52": -0.03, "r22": -0.01, "r43": -0.01}, "electrons_parts_pm_per_V": {"r61": -0.06, "r32": -0.01, "r41": -0.04, "r12": -0.06, "r63": -0.04, "r52": -0.04}, "ions_parts_pm_per_V": {"r61": -0.35, "r32": 0.23, "r41": -0.07, "r12": 0.15, "r63": 0.12, "r52": 0.02}, "refractive_indices_for_light_polarised": {"at θ = 83° from z and φ = 0° from x": 1.513, "at θ = 7° from z and φ = 180° from x": 1.519, "along b": 1.523}}, "structure": {"cell": {"a": 5.518, "b": 5.256, "c": 7.898, "beta": 106.35}, "sites": [["In", "2a", 0.1353, 0, 0.2013], ["Ge", "2a", 0.3346, 0.0118, 0.7276], ["F", "2a", 0.0542, 0.209, 0.6897], ["F", "2a", 0.0547, 0.7069, 0.0152], ["F", "2a", 0.144, 0.727, 0.7075], ["F", "2a", 0.2837, 0.0098, 0.4925], ["F", "2a", 0.3962, 0.0305, 0.9561], ["F", "2a", 0.3806, 0.3248, 0.2533], ["F", "2a", 0.484, 0.8016, 0.273]], "relaxed_in": "r²SCAN", "starting_structure": "a guess, made by putting other elements into another crystal's structure, and relaxing or resizing it with learned potentials"}, "ground_state": {"method": "r²SCAN", "program": "dft", "energy_above_hull_meV_per_atom": 0, "magnetic_order": "none"}, "notes_on_the_results": {"notes": ["The electrons' response keeps r²SCAN's own gap, which is about 4.3 eV on its k-mesh, though a mesh can miss the band edges. The cell is clamped, as above its acoustic resonances, so the part that a piezoelectric strain adds is left out.", "The product n³r is largest for about the same light and field as r."]}, "run_times": {"this_property": ["r²SCAN DFPT Raman tensors and χ⁽²⁾ with their ground state (18 atoms, 18 k-points, 75-point k-mesh for the density and further k-points of its own for the field's response): 65 s on 16 vCPUs (AMD EPYC).", "r²SCAN DFPT Γ-point phonons, permittivity and Born charges with their ground state (18 atoms, 48 k-points, further k-points of its own for the field's response): 77 s on 16 vCPUs (AMD EPYC).", "Together these used 38 vCPU-minutes."]}}